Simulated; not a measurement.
{"series": "added X (2.8 per nm², or 1/4 for each (1×1) cell of the unreconstructed face), on bare Cu(110)", "what_changes": "the halogen X", "about": "These values are gathered from the members' own records, and the series may have further members that aren't given here. A pair of members is compared in the methods that have both. The methods disagree on it if two put it in opposite orders, each by more than any stated margin, and it's otherwise too close to tell if one is within that margin. Signs are counted likewise. A percentage is null where the mean size is within the margin. Agreement between methods doesn't show that they're right.", "quantities": [{"quantity": "the mean energy of 1/2 X₂(g) → X(surface), in eV", "methods_and_checks": ["r²SCAN+rVV10, on the lowest structures that a search on learned potentials and DFT's relaxations found. A mean or a change counts from the starting surface. RPBE and rev-vdW-DF2 are single points on the r²SCAN+rVV10 structures and lattice, and of those only rev-vdW-DF2 has dispersion. The cell keeps the untreated lattice, so a modified layer can be strained. Energies have no zero-point, thermal or spin–orbit terms, and none is a barrier. Against measurements, r²SCAN+rVV10 overbound atoms on metals by a mean 12% of their bonds (28% for halogens), where RPBE erred by 5%, and its shifts of levels were off by 38%. Both missed our marks."], "members": [{"member": "F", "note": "The added atoms lie on the surface, and break none of its back bonds.", "r²SCAN+rVV10": -3.46, "RPBE": -2.87, "rev-vdW-DF2": -3.14}, {"member": "Cl", "note": "The added atoms lie on the surface, and break none of its back bonds.", "r²SCAN+rVV10": -2.56, "RPBE": -1.84, "rev-vdW-DF2": -2.2}, {"member": "Br", "note": "The added atoms lie on the surface, and break none of its back bonds.", "r²SCAN+rVV10": -2.38, "RPBE": -1.63, "rev-vdW-DF2": -2.03}, {"member": "I", "note": "The added atoms lie on the surface, and break none of its back bonds.", "r²SCAN+rVV10": -2.31, "RPBE": -1.44, "rev-vdW-DF2": -1.97}], "agreement": {"margin": 0.03, "all methods": {"on_each_member's_sign": {"agree": 4, "disagree": 0}, "on_each_pair's_order": {"agree": 6, "disagree": 0}}, "RPBE against r²SCAN+rVV10": {"on_each_member's_sign": {"agree": 4, "disagree": 0}, "on_each_pair's_order": {"agree": 6, "disagree": 0}, "mean_difference": 0.732, "mean_absolute_difference_as_percent_of_the_mean_size": 27.4, "mean_absolute_difference_in_changes_between_members_as_percent_of_their_mean_size": 24.0}, "rev-vdW-DF2 against r²SCAN+rVV10": {"on_each_member's_sign": {"agree": 4, "disagree": 0}, "on_each_pair's_order": {"agree": 6, "disagree": 0}, "mean_difference": 0.342, "mean_absolute_difference_as_percent_of_the_mean_size": 12.8, "mean_absolute_difference_in_changes_between_members_as_percent_of_their_mean_size": 3.6}}}, {"quantity": "the change of the work function, in eV", "methods_and_checks": ["r²SCAN+rVV10, on the lowest structures that a search on learned potentials and DFT's relaxations found. A mean or a change counts from the starting surface. RPBE and rev-vdW-DF2 are single points on the r²SCAN+rVV10 structures and lattice, and of those only rev-vdW-DF2 has dispersion. The cell keeps the untreated lattice, so a modified layer can be strained. Energies have no zero-point, thermal or spin–orbit terms, and none is a barrier. Against measurements, r²SCAN+rVV10 overbound atoms on metals by a mean 12% of their bonds (28% for halogens), where RPBE erred by 5%, and its shifts of levels were off by 38%. Both missed our marks."], "members": [{"member": "F", "r²SCAN+rVV10": 0.98, "RPBE": 0.96, "rev-vdW-DF2": 0.95}, {"member": "Cl", "r²SCAN+rVV10": 0.82, "RPBE": 0.83, "rev-vdW-DF2": 0.75}, {"member": "Br", "r²SCAN+rVV10": 0.68, "RPBE": 0.68, "rev-vdW-DF2": 0.59}, {"member": "I", "r²SCAN+rVV10": -0.07, "RPBE": -0.05, "rev-vdW-DF2": -0.13}], "agreement": {"margin": 0.03, "all methods": {"on_each_member's_sign": {"agree": 4, "disagree": 0}, "on_each_pair's_order": {"agree": 6, "disagree": 0}}, "RPBE against r²SCAN+rVV10": {"on_each_member's_sign": {"agree": 4, "disagree": 0}, "on_each_pair's_order": {"agree": 6, "disagree": 0}, "mean_difference": 0.0025, "mean_absolute_difference_as_percent_of_the_mean_size": 2.0, "mean_absolute_difference_in_changes_between_members_as_percent_of_their_mean_size": 4.0}, "rev-vdW-DF2 against r²SCAN+rVV10": {"on_each_member's_sign": {"agree": 4, "disagree": 0}, "on_each_pair's_order": {"agree": 6, "disagree": 0}, "mean_difference": -0.0625, "mean_absolute_difference_as_percent_of_the_mean_size": 9.8, "mean_absolute_difference_in_changes_between_members_as_percent_of_their_mean_size": 5.8}}}, {"quantity": "the energy to take off Cu(g), in eV", "methods_and_checks": ["r²SCAN+rVV10. Each value is one local removal from the lowest structure that a search found, with ligands from within 5 Å. What stays behind was only relaxed, so a value is an upper bound, and can jump by several eV between members with the atom that was within reach and how well its hole heals. All the methods share those structures, so their agreement doesn't make such a jump a trend in etching. None has been checked against a measurement. RPBE and rev-vdW-DF2 are single points on the r²SCAN+rVV10 structures and lattice, and of those only rev-vdW-DF2 has dispersion. The cell keeps the untreated lattice, so a modified layer can be strained. Energies have no zero-point, thermal or spin–orbit terms, and none is a barrier."], "members": [{"member": "F", "note": "Bonds cut: 7 Cu–Cu and 1 Cu–F. With the rest in its lowest known form it would be 4.50 eV in r²SCAN+rVV10.", "r²SCAN+rVV10": 4.63, "RPBE": 3.43, "rev-vdW-DF2": 4.02}, {"member": "Cl", "note": "Bonds cut: 7 Cu–Cu and 1 Cu–Cl.", "r²SCAN+rVV10": 4.51, "RPBE": 3.29, "rev-vdW-DF2": 3.92}, {"member": "Br", "note": "Bonds cut: 7 Cu–Cu and 1 Cu–Br.", "r²SCAN+rVV10": 4.41, "RPBE": 3.3, "rev-vdW-DF2": 3.84}, {"member": "I", "note": "Bonds cut: 7 Cu–Cu and 1 Cu–I.", "r²SCAN+rVV10": 4.42, "RPBE": 3.15, "rev-vdW-DF2": 3.82}], "agreement": {"margin": 0.03, "all methods": {"on_each_member's_sign": {"agree": 4, "disagree": 0}, "on_each_pair's_order": {"agree": 4, "disagree": 0, "too_close_to_tell": 2}}, "RPBE against r²SCAN+rVV10": {"on_each_member's_sign": {"agree": 4, "disagree": 0}, "on_each_pair's_order": {"agree": 4, "disagree": 0, "too_close_to_tell": 2}, "mean_difference": -1.2, "mean_absolute_difference_as_percent_of_the_mean_size": 26.7, "mean_absolute_difference_in_changes_between_members_as_percent_of_their_mean_size": 66.7}, "rev-vdW-DF2 against r²SCAN+rVV10": {"on_each_member's_sign": {"agree": 4, "disagree": 0}, "on_each_pair's_order": {"agree": 5, "disagree": 0, "too_close_to_tell": 1}, "mean_difference": -0.593, "mean_absolute_difference_as_percent_of_the_mean_size": 13.2, "mean_absolute_difference_in_changes_between_members_as_percent_of_their_mean_size": 17.3}}}, {"quantity": "the energy to take off CuX(g), in eV", "methods_and_checks": ["r²SCAN+rVV10. Each value is one local removal from the lowest structure that a search found, with ligands from within 5 Å. What stays behind was only relaxed, so a value is an upper bound, and can jump by several eV between members with the atom that was within reach and how well its hole heals. All the methods share those structures, so their agreement doesn't make such a jump a trend in etching. None has been checked against a measurement. RPBE and rev-vdW-DF2 are single points on the r²SCAN+rVV10 structures and lattice, and of those only rev-vdW-DF2 has dispersion. The cell keeps the untreated lattice, so a modified layer can be strained. Energies have no zero-point, thermal or spin–orbit terms, and none is a barrier."], "members": [{"member": "F", "note": "Bonds cut: 7 Cu–Cu and 1 Cu–F. It had 1 of its 1 ligand already.", "r²SCAN+rVV10": 4.48, "RPBE": 2.98, "rev-vdW-DF2": 3.74}, {"member": "Cl", "note": "Bonds cut: 7 Cu–Cu and 1 Cu–Cl. It had 1 of its 1 ligand already.", "r²SCAN+rVV10": 4.42, "RPBE": 2.77, "rev-vdW-DF2": 3.72}, {"member": "Br", "note": "Bonds cut: 7 Cu–Cu and 1 Cu–Br. It had 1 of its 1 ligand already.", "r²SCAN+rVV10": 4.46, "RPBE": 2.76, "rev-vdW-DF2": 3.76}, {"member": "I", "note": "Bonds cut: 7 Cu–Cu and 3 Cu–I. It had 1 of its 1 ligand already.", "r²SCAN+rVV10": 4.67, "RPBE": 2.87, "rev-vdW-DF2": 3.96}], "agreement": {"margin": 0.03, "all methods": {"on_each_member's_sign": {"agree": 4, "disagree": 0}, "on_each_pair's_order": {"agree": 2, "disagree": 1, "too_close_to_tell": 3}}, "RPBE against r²SCAN+rVV10": {"on_each_member's_sign": {"agree": 4, "disagree": 0}, "on_each_pair's_order": {"agree": 3, "disagree": 1, "too_close_to_tell": 2}, "mean_difference": -1.66, "mean_absolute_difference_as_percent_of_the_mean_size": 36.9, "mean_absolute_difference_in_changes_between_members_as_percent_of_their_mean_size": 123.4}, "rev-vdW-DF2 against r²SCAN+rVV10": {"on_each_member's_sign": {"agree": 4, "disagree": 0}, "on_each_pair's_order": {"agree": 4, "disagree": 0, "too_close_to_tell": 2}, "mean_difference": -0.713, "mean_absolute_difference_as_percent_of_the_mean_size": 15.8, "mean_absolute_difference_in_changes_between_members_as_percent_of_their_mean_size": 16.9}}}, {"quantity": "the energy to take off CuX₂(g), in eV", "methods_and_checks": ["r²SCAN+rVV10. Each value is one local removal from the lowest structure that a search found, with ligands from within 5 Å. What stays behind was only relaxed, so a value is an upper bound, and can jump by several eV between members with the atom that was within reach and how well its hole heals. All the methods share those structures, so their agreement doesn't make such a jump a trend in etching. None has been checked against a measurement. RPBE and rev-vdW-DF2 are single points on the r²SCAN+rVV10 structures and lattice, and of those only rev-vdW-DF2 has dispersion. The cell keeps the untreated lattice, so a modified layer can be strained. Energies have no zero-point, thermal or spin–orbit terms, and none is a barrier."], "members": [{"member": "F", "note": "Bonds cut: 7 Cu–Cu and 4 Cu–F. It had none of its 2 ligands, and took 2 from other atoms.", "r²SCAN+rVV10": 4.69, "RPBE": 3.14, "rev-vdW-DF2": 4.08}, {"member": "Cl", "note": "Bonds cut: 7 Cu–Cu and 4 Cu–Cl. It had none of its 2 ligands, and took 2 from other atoms.", "r²SCAN+rVV10": 5.08, "RPBE": 3.17, "rev-vdW-DF2": 4.36}, {"member": "Br", "note": "Bonds cut: 7 Cu–Cu and 3 Cu–Br. It had 1 of its 2 ligands, and took 1 from other atoms.", "r²SCAN+rVV10": 5.16, "RPBE": 3.15, "rev-vdW-DF2": 4.41}, {"member": "I", "note": "Bonds cut: 7 Cu–Cu and 7 Cu–I. It had 1 of its 2 ligands, and took 1 from other atoms.", "r²SCAN+rVV10": 5.58, "RPBE": 3.26, "rev-vdW-DF2": 4.75}], "agreement": {"margin": 0.03, "all methods": {"on_each_member's_sign": {"agree": 4, "disagree": 0}, "on_each_pair's_order": {"agree": 3, "disagree": 0, "too_close_to_tell": 3}}, "RPBE against r²SCAN+rVV10": {"on_each_member's_sign": {"agree": 4, "disagree": 0}, "on_each_pair's_order": {"agree": 3, "disagree": 0, "too_close_to_tell": 3}, "mean_difference": -1.95, "mean_absolute_difference_as_percent_of_the_mean_size": 38.0, "mean_absolute_difference_in_changes_between_members_as_percent_of_their_mean_size": 87.6}, "rev-vdW-DF2 against r²SCAN+rVV10": {"on_each_member's_sign": {"agree": 4, "disagree": 0}, "on_each_pair's_order": {"agree": 6, "disagree": 0}, "mean_difference": -0.728, "mean_absolute_difference_as_percent_of_the_mean_size": 14.2, "mean_absolute_difference_in_changes_between_members_as_percent_of_their_mean_size": 25.1}}}]}